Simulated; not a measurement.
{"material": "amorphous Si₄₂Al₃₄Mg₂₄ oxide", "nominal_atomic_percent": {"Al": 13.13, "Mg": 9.27, "O": 61.39, "Si": 16.22}, "how_its_cells_were_made": "The learned potential PET-MAD-S 1.6 cooled 6 melts of about 99 atoms (starting temperature 3800 to 4400 K) at 83 to 97 K/ps, with its pressure corrected to DFT's, to 45% of their starting temperature, and then to 300 K in a few ps. VASP, in r²SCAN+rVV10 without spin, then relaxed each glass's atoms and volume at 0 K. Springs kept the hot anions from pairing. So fast a quench leaves more disorder than a real glass has, and the composition may really crystallise or unmix.", "cell": "Number 6 of 6. One cell's values scatter about the glass's.", "atoms_in_the_cell": {"Al": 14, "Mg": 9, "O": 62, "Si": 16}, "structure": {"method": "A learned potential's quench, last relaxed in r²SCAN+rVV10 by our DFT code.", "cubic_cell_side_angstrom": 10.507, "positions_angstrom": {"Al": [[8.77, 10.13, 4.29], [1.99, 0.21, 0.15], [5.96, 6.43, 4.63], [10.03, 3.1, 2.83], [9.87, 6.66, 9.36], [10.28, 3.41, 8.33], [8.63, 0.43, 7.49], [6.45, 10.41, 0.67], [2.62, 2.49, 1.71], [0.6, 5.37, 5.66], [1.71, 7.71, 0.82], [0.95, 10.09, 7.74], [5.52, 6.4, 7.65], [3.6, 2.5, 6.06]], "Mg": [[4.39, 7.91, 0.7], [3.35, 8.05, 3.91], [1.13, 4.45, 0.37], [8.33, 5.28, 6.73], [9.69, 9.48, 10.4], [5.54, 3.38, 8.09], [2.53, 7.03, 8.48], [7.04, 5.29, 2.27], [3.29, 5.48, 2.79]], "O": [[1.95, 0.66, 1.93], [8.67, 7.86, 10.06], [5.79, 1.32, 1.36], [1.0, 3.16, 1.89], [2.3, 8.96, 7.88], [6.41, 2.1, 3.78], [2.96, 7.38, 2.14], [6.59, 6.29, 6.28], [8.56, 0.78, 5.64], [7.36, 9.17, 7.87], [5.11, 5.72, 1.57], [9.84, 9.96, 8.34], [9.64, 2.04, 7.3], [9.95, 7.36, 3.15], [5.33, 2.93, 6.02], [10.3, 4.41, 6.9], [3.6, 6.39, 10.05], [5.86, 8.95, 1.56], [0.1, 0.75, 0.19], [0.87, 10.39, 6.05], [1.98, 6.17, 6.59], [3.94, 2.49, 2.87], [7.49, 4.22, 8.33], [2.7, 3.93, 5.61], [3.62, 2.39, 7.86], [2.74, 9.11, 0.12], [7.03, 1.09, 7.99], [4.99, 4.06, 9.79], [1.78, 0.75, 8.77], [4.37, 5.11, 7.29], [5.64, 9.97, 9.71], [6.13, 4.67, 4.07], [8.16, 0.22, 0.27], [8.84, 8.64, 5.16], [0.94, 7.28, 9.62], [2.97, 1.81, 0.03], [7.59, 4.66, 0.59], [1.38, 3.35, 9.1], [1.24, 5.52, 3.93], [7.49, 6.75, 3.69], [3.26, 9.16, 5.56], [9.01, 2.64, 9.78], [3.99, 6.12, 4.75], [3.03, 4.32, 1.09], [4.84, 0.0, 3.42], [9.78, 4.88, 9.56], [6.4, 6.98, 9.01], [9.51, 6.11, 5.34], [8.87, 6.86, 7.9], [1.83, 9.48, 3.75], [4.84, 10.21, 7.28], [7.88, 3.39, 5.63], [0.53, 9.0, 1.39], [7.38, 9.92, 3.31], [10.08, 0.14, 3.27], [4.3, 7.63, 7.46], [9.47, 4.78, 2.74], [5.35, 8.07, 4.04], [2.92, 1.2, 5.18], [0.8, 6.13, 1.34], [10.17, 2.7, 4.55], [8.91, 2.2, 1.87]], "Si": [[7.75, 7.76, 8.68], [8.2, 4.15, 9.79], [0.11, 5.92, 2.79], [5.93, 9.3, 3.16], [2.53, 2.19, 9.01], [6.4, 3.29, 4.86], [3.72, 9.05, 7.11], [2.16, 10.33, 5.12], [9.17, 2.34, 5.72], [8.88, 7.26, 4.37], [9.19, 1.49, 0.49], [5.21, 1.51, 2.83], [0.88, 10.09, 2.55], [6.14, 10.28, 8.24], [4.32, 5.07, 0.28], [3.32, 5.35, 6.06]]}}, "density": {"method": "The volume that VASP's r²SCAN+rVV10 gave after the learned potential's quench.", "known_error": "It was 4% from the measured density (root mean square) in 45 oxide glasses and dense films.", "g_per_cm3": 2.92}, "thermal_conductivity": {"method": "Calculated by the harmonic theory of Allen and Feldman, in r²SCAN+rVV10 without spin, by our plane-wave PAW DFT code. That relaxed the cell's atoms again at its volume, to 0.003 eV/Å, and found its force constants by perturbation theory, at 500 eV and Γ. They were interpolated to 4×4×4 wavevectors, with the long-ranged forces of the Born charges. A mode's diffusivity sums its couplings to the others by the heat flux, and we gave that sum's delta function a Gaussian's standard deviation of 1.4 meV, which is four spacings of the lower half of the modes. The modes have Bose–Einstein statistics, and the structure is frozen at every temperature. Anharmonicity, the long free paths of sound waves, any electrons' heat and a film's interfaces are left out.", "known_error": "It usually reads low, and it failed its check on films. For about 55 bulk oxide glasses at room temperature, it gave a median 0.8 of the measured value, and 0.65 to 1.1 for eight in ten. About a quarter of those were measured as diffusivities, which we multiplied by our own heat capacities. For 19 oxide and nitride films the median was 0.8 too, but that range was 0.5 to 1.6, and it predicted the changes between one laboratory's films no better than assuming none. In–Zn and In–Ga–Zn oxides read 0.45 to 0.75, and no oxide of Hf or Zr could be checked. Other temperatures are nearly unchecked, and the cold values can be much lower still, as Si₃N₄'s was at 100 K.", "at_300_k_w_per_m_k": 1.17, "along_x_y_and_z_at_300_k_w_per_m_k": [1.19, 1.14, 1.18], "by_temperature_w_per_m_k": {"100 K": 0.515, "150 K": 0.766, "200 K": 0.947, "250 K": 1.08, "300 K": 1.17, "400 K": 1.29, "500 K": 1.37, "600 K": 1.41}}, "dielectric_response": {"method": "Perturbation theory in r²SCAN+rVV10 by our DFT code, on a shifted 2×2×2 mesh, with the ions' part from the harmonic modes at Γ. One soft mode can dominate that part in a cell.", "known_error": "These weren't themselves checked against measurements. In 356 oxide cells both constants were a median 2% above those of a method in VASP, whose static constant erred by about 25% against measured oxides. That one was 1.6 to 1.8 times too high for five of nine films with much La or Zr, and only 0.4 to 0.6 of the four highest measured constants, those of Nb₂O₅, SrTa₂O₆, LaLuO₃ and a bismuth borate.", "electronic_dielectric_constant": 2.64, "static_dielectric_constant": 7.71, "mean_born_charges_e": {"Al": 2.78, "Mg": 2.09, "O": -1.73, "Si": 3.09}}, "run_times": ["r²SCAN+rVV10 relaxation, perturbation theory with a field and Allen–Feldman sums in our DFT code (101 atoms): 337 s on 16 vCPUs (AMD EPYC)."]}